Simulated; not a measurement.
{"formula": "Ni2VTeSe2", "space_group": "P2_1/m", "property": "one free layer's structure and bands, and the energy to peel it off the crystal", "method": {"name": "r²SCAN+rVV10", "program": "our DFT code", "known_error": "Layers with moments or a Hubbard U are all but untested against measurement, and in our tests of r²SCAN+rVV10 on others its exfoliation energies lay within the wide scatter of measurements for three crystals and 35% under the one measurement for a fourth, and of gapless layers only graphene has been compared, whose work function it put 0.3 eV too low."}, "notes": ["The layer's values leave out spin–orbit coupling.", "The free layer keeps the order of spins that it has within the crystal, and no other was tried.", "r²SCAN can give a metal moments that the real one lacks, so the layer's may be false, and so may the bands that it has with them.", "The shortest contact between the crystal's layers is Se–Se.", "The layer was relaxed with about 14 Å of vacuum between its images, keeping its symmetry, and wasn't tested for distortions or unstable vibrations. Its cell is converged to about 0.3% by its stress, with any steps made between relaxations in fixed cells.", "The space group and the ground state are the bulk crystal's, as are the sizes of the errors in the later notes, though their warnings about the method hold for the layer too.", "The remaining notes are on the crystal's structure and ground state.", "Without a U, r²SCAN+rVV10 can turn an insulating sulfide or selenide with moments into a metal, as r²SCAN did GaV₄S₈ in our tests, though most such metals had no gap in HSE06 either.", "r²SCAN+rVV10 can give a metal moments that are too large, or that the real one lacks, and can choose the wrong order."], "caution": "Some of these results are doubtful; see the notes after them.", "structure": {"free_layer": {"layer_group_in_its_standard_setting": "p2_1/m11", "cell": {"a": 3.421, "b": 20.817, "gamma": 90.0}, "columns": ["element", "x", "y", "height_Å", "moment_within_its_sphere_μB"], "atoms": [["Ni", 0.75, 0.4844, -0.768, -0.07], ["Ni", 0.75, 0.9844, -0.768, 0.07], ["Ni", 0.75, 0.2948, -0.026, -0.32], ["Ni", 0.75, 0.7948, -0.026, 0.32], ["Ni", 0.25, 0.2052, 0.026, -0.32], ["Ni", 0.25, 0.7052, 0.026, 0.32], ["Ni", 0.25, 0.0156, 0.768, -0.07], ["Ni", 0.25, 0.5156, 0.768, 0.07], ["V", 0.75, 0.1009, -0.179, 0.98], ["V", 0.75, 0.6009, -0.179, -0.98], ["V", 0.25, 0.3991, 0.179, 0.98], ["V", 0.25, 0.8991, 0.179, -0.98], ["Te", 0.75, 0.2025, -1.769, -0.04], ["Te", 0.75, 0.7025, -1.769, 0.04], ["Te", 0.25, 0.2975, 1.769, -0.04], ["Te", 0.25, 0.7975, 1.769, 0.04], ["Se", 0.25, 0.0429, -1.767, -0.02], ["Se", 0.25, 0.5429, -1.767, 0.02], ["Se", 0.75, 0.3782, -1.572, -0.06], ["Se", 0.75, 0.8782, -1.572, 0.06], ["Se", 0.25, 0.1218, 1.572, -0.06], ["Se", 0.25, 0.6218, 1.572, 0.06], ["Se", 0.75, 0.4571, 1.767, -0.02], ["Se", 0.75, 0.9571, 1.767, 0.02]], "relaxed_in": "r²SCAN+rVV10"}, "bulk_crystal": {"cell": {"a": 7.121, "b": 3.47, "c": 9.901, "beta": 106.9}, "sites": [["Ni", "2e", 0.0545, 0.25, 0.4345], ["Ni", "2e", 0.5931, 0.25, 0.0884], ["V", "2e", 0.2179, 0.25, 0.6966], ["Te", "2e", 0.5968, 0.25, 0.8295], ["Se", "2e", 0.7227, 0.25, 0.4857], ["Se", "2e", 0.9319, 0.25, 0.1863]], "relaxed_in": "r²SCAN+rVV10", "starting_structure": "a calculated one from the Open Quantum Materials Database"}}, "values": {"exfoliation_energy_meV_per_Å2": 22.8, "exfoliation_energy_meV_per_atom": 68, "exfoliation_energy_from_a_better_stacking_meV_per_Å2": 24.0, "layer_band_gap_eV": 0.0, "layer_states_at_fermi_level_per_eV_per_atom": 0.3, "layer_work_function_eV": 5.02, "layer_magnetic_order": "antiferromagnetic", "layer_thickness_between_outermost_nuclei_Å": 3.54, "layer_strain_when_freed_percent": {"least": -1.4, "greatest": 0.3}, "layer_spacing_in_the_crystal_Å": 6.5, "shortest_contact_between_layers_Å": 3.7}, "ground_state": {"method": "r²SCAN+rVV10", "program": "our DFT code", "energy_above_hull_meV_per_atom": 77, "magnetic_order": "antiferromagnetic"}, "repeats": [{"of": "the peeling of one layer", "report": ["VASP repeated the free layer in r²SCAN+rVV10, with its atoms where our DFT code left them, and our DFT code's figures are in brackets: it has no gap either, its highest filled level lies 5.02 eV below the vacuum's (5.02) and the exfoliation energy is 22.2 meV/Å² (22.8)."]}], "notes_on_the_results": {"notes": ["By an estimate from runs of rigid layers, the crystal would gain 1.2 meV/Å² by sliding its layers to another stacking.", "The cell given is the layer's magnetic one, with 2 times the area of its chemical cell."]}, "run_times": {"this_property": ["Our DFT code, r²SCAN+rVV10 single point, 11 runs (24 atoms, spin-polarised): from 73 s (48 k-points, cell with vacuum) to 4.8 min (480 k-points) on 16 vCPUs (Intel Xeon), summing to 35 min.", "Our DFT code, r²SCAN+rVV10 relaxation in a fixed cell, 4 runs (24 atoms, 48 k-points, spin-polarised, cell with vacuum): from 87 s (6 steps) to 2.0 min (4 steps) on 16 vCPUs (Intel Xeon), summing to 7.0 min.", "Our DFT code, r²SCAN+rVV10 single point with band energies (24 atoms, 48 k-points, bands at 56 k-points, spin-polarised, cell with vacuum): 3.1 min on 16 vCPUs (Intel Xeon).", "Together these used 12 vCPU-hours."]}}